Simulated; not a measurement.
{"formula": "K2HgCdBr6", "space_group": "R3", "property": "effective masses", "method": {"name": "r²SCAN+rVV10 without spin–orbit coupling or phonons, as the bare bands' conductivity masses, averaged over each edge's carriers at 300 K", "program": "The DFT code and BoltzTraP2 26.3.1", "known_error": "In our tests against HSE06 with spin–orbit coupling, r²SCAN's mean masses were 8% off for the electrons of 12 semiconductors and 13% off for the holes of nine, which were mostly too light."}, "notes": ["A carrier's mass is the harmonic mean over directions.", "The distance to the next band is the least at one k-point, among the states within 0.1 eV of the edge.", "Spin–orbit coupling on its heavy atoms can change the masses markedly.", "Spin–orbit coupling splits a degenerate valence top, and can make the holes' density-of-states mass lighter.", "The remaining notes are on the crystal's structure and ground state.", "The gap of a halide in r²SCAN+rVV10 is typically 25 to 35% too narrow, by our tests."], "structure": {"cell": {"a": 7.725, "c": 18.312}, "sites": [["K", "3a", 0, 0, 0], ["K", "3a", 0, 0, 0.4982], ["Hg", "3a", 0, 0, 0.235], ["Cd", "3a", 0, 0, 0.7342], ["Br", "9b", 0.0839, 0.7474, 0.8112], ["Br", "9b", 0.0868, 0.3433, 0.3116]], "relaxed_in": "r²SCAN+rVV10", "starting_structure": "a calculated one from the Alexandria database"}, "values": {"electron_mass_mₑ": 0.38, "electron_masses_by_direction_mₑ": {"in the ab plane": 0.42, "along c": 0.32}, "electron_density_of_states_mass_mₑ": 0.37, "effective_density_of_conduction_states_at_300_K_per_cm3": 5.7e+18, "conduction_bottom_at": "Γ", "distance_to_the_next_conduction_band_eV": 3.88, "hole_mass_mₑ": 0.96, "hole_masses_by_direction_mₑ": {"in the ab plane": 1.1, "along c": 0.8}, "hole_density_of_states_mass_mₑ": 4.7, "effective_density_of_valence_states_at_300_K_per_cm3": 2.6e+20, "valence_top_at": "Γ", "distance_to_the_next_valence_band_eV": 0.0}, "ground_state": {"method": "r²SCAN+rVV10", "program": "dft", "energy_above_hull_meV_per_atom": 52, "magnetic_order": "none"}, "notes_on_the_results": {"notes": ["Two bands meet at the valence top, to within 5 meV."]}, "run_times": {"this_property": ["r²SCAN+rVV10 single point with band energies, 2 runs (10 atoms, 3×3×3 k-mesh): 8 s (bands at 1 k-point) and 22 s (bands at 30 k-points) on 4 vCPUs (Intel Xeon).", "r²SCAN+rVV10 single point with band energies, 5 runs (10 atoms, 3×3×3 k-mesh): from 8 s (bands at 141 k-points) to 37 s (bands at 320 k-points) on 16 vCPUs, summing to 92 s.", "BoltzTraP2, band interpolation and Boltzmann transport (10 atoms, 4 bands, 629 irreducible k-points): 16 s on 4 vCPUs (AMD EPYC).", "Together these used 28 vCPU-minutes."]}}